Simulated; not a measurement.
{"formula": "MgVO2", "space_group": "R-3m", "property": "surface energy and band edges", "of": {"face": "(1 0 -1 7)", "termination": "half a plane of Mg, with O at 0.37 Å beneath it as cut"}, "method": {"name": "r²SCAN+U (U = 1 eV on V) on a slab, with HSE06 for the band edges that are marked so", "program": "dft"}, "notes": ["The cut leaves half of one plane on each side, and a face that ends in a whole plane can have very different values.", "The cut breaks 21.3 Mg–O (2.07 to 2.11 Å) and 8.5 V–O (2.17 Å) bonds per nm², for the two new faces together.", "With a U, the d or f electrons at a face may have several states, and no other was sought.", "The slab is bare and stoichiometric. A learned potential (PET-OMat) chose its cut and starting positions, from which r²SCAN+U relaxed it, with its middle held.", "The remaining notes are on the crystal's structure and ground state.", "In our tests on oxides, the gap in r²SCAN with a U missed measured ones by 0.5 eV on average, and was about as often too wide as too narrow.", "r²SCAN+U can choose the wrong magnetic order, or give one to a crystal that really has none."], "caution": "Some of these results are doubtful; see the notes after them.", "structure": {"cell": {"a": 2.988, "c": 14.989}, "sites": [["Mg", "3a", 0, 0, 0], ["V", "3b", 0, 0, 0.5], ["O", "6c", 0, 0, 0.2542]], "relaxed_in": "r²SCAN+U (U = 1 eV on V)", "starting_structure": "a calculated one from the Open Quantum Materials Database", "slab": {"atoms": 96, "thickness_A": 19.8, "surface_cell": {"a": 5.95, "b": 8.01, "gamma": 100.7}}}, "values": {"surface_energy_J_per_m2": null, "ionisation_energy_eV": null, "electron_affinity_eV": null}, "ground_state": {"method": "r²SCAN+U", "program": "dft", "energy_above_hull_meV_per_atom": 0, "magnetic_order": "antiferromagnetic"}, "notes_on_the_results": {"notes": ["The slab, or the cell that it's set against, may not have kept the crystal's state of spins and orbitals, since the slab has under a quarter of that cell's gap. So its figures are unreliable, and none is given as a value.", "The remaining notes are on the crystal's structure and ground state.", "The lowest calculated mixture of competing phases rests on the fitted energy of V, with which that metal's compounds are usually off by 0.1 eV for each of its atoms, and seldom by over 0.3. Alloys and other metal-rich compounds of V are left out in r²SCAN+U, and one of them might lower the mixture.", "A non-collinear magnetic order, of which none was calculated, is likely to be lower.", "In its magnetic order, a distortion strains the crystal by up to 0.5% and shifts atoms by up to 0.05 Å, which is averaged out in the structure that is given."], "on_the_method": {"known_error": "None applies, since it gives no value."}}, "run_times": {"this_property": ["The learned potential PET-OMat, first guess at the structure, which DFT may not use (16 atoms): 9 s on 4 vCPUs (AMD EPYC).", "The learned potential PET-OMat, screening and relaxations of candidate slabs, 5 runs: from 9 s (at most 96 atoms) to 4.5 min (at most 96 atoms, 7 faces) on 16 vCPUs (AMD EPYC), summing to 9.7 min.", "r²SCAN+U relaxation in a fixed cell, 8 runs (spin-polarised, cell with vacuum): from 65 s (80 atoms, 6 k-points, 7 steps) to 8.1 min (208 atoms, 4 k-points, 3 steps) on 16 vCPUs (AMD EPYC), summing to 34 min.", "r²SCAN+U single point, 17 runs (spin-polarised): from 10 s (16 atoms, 96 k-points) to 9.2 min (208 atoms, 9 k-points, cell with vacuum) on 16 vCPUs (AMD EPYC), summing to 45 min.", "r²SCAN+U single point with band energies, 4 runs (spin-polarised, cell with vacuum): from 4.7 min (128 atoms, 15 k-points, bands at 17 k-points) to 15 min (208 atoms, 9 k-points, bands at 14 k-points) on 16 vCPUs (AMD EPYC), summing to 38 min.", "r²SCAN+U single point with band energies (16 atoms, 48 k-points, bands at 1 k-point, spin-polarised): 12 s on 4 vCPUs (AMD EPYC).", "HSE06 single point with band energies (16 atoms, 48 k-points, bands at 1 k-point, spin-polarised): 36 s on 16 vCPUs (AMD EPYC).", "HSE06 single point (80 atoms, 6 k-points, spin-polarised, cell with vacuum): 83 min on 32 vCPUs (AMD EPYC).", "HSE06 single point, 2 runs (64 atoms, 6 k-points, spin-polarised, cell with vacuum): 69 to 81 min each on 16 vCPUs (AMD EPYC).", "HSE06 single point, out of memory (144 atoms, 4 k-points, spin-polarised, cell with vacuum): 70 s on 16 vCPUs (AMD EPYC).", "Together these used 119 vCPU-hours.", "These runs were for 4 cuts of its faces together."]}}